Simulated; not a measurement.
{"formula": "CuSc5Se8", "space_group": "F-43m", "property": "elastic stiffness", "method": {"name": "r²SCAN, from the stresses under strains of about 1% with the atoms relaxed, at 0 K", "program": "dft", "known_error": "In our tests of r²SCAN on semiconductors and insulators without moments, the bulk modulus was typically 6% from the measured one (167 crystals), and the shear modulus 4%, mostly too high (57)."}, "notes": ["The constants are the independent ones, in Voigt's notation.", "The first three moduli are a polycrystal's, as Hill's means of Reuss's and Voigt's bounds, and they give the sound speeds and the Debye temperature. The hydrostatic bulk modulus is a single crystal's, in the limit of zero pressure. The minimum conductivity is Cahill's estimate of what vibrations alone would carry in the same solid fully disordered, at high temperature, and isn't the crystal's.", "An elastically stable crystal can still have unstable vibrations.", "The remaining notes are on the crystal's structure and ground state.", "r²SCAN puts Cu's and Ag's filled d levels too high, so such a compound's gap is typically 0.6 to 1.1 eV too narrow, and can close."], "structure": {"cell": {"a": 11.087}, "sites": [["Cu", "4a", 0, 0, 0], ["Sc", "4c", 0.25, 0.25, 0.25], ["Sc", "16e", 0.6307, 0.6307, 0.6307], ["Se", "16e", 0.3832, 0.3832, 0.3832], ["Se", "16e", 0.8719, 0.8719, 0.8719]], "relaxed_in": "r²SCAN", "starting_structure": "a calculated one from the Alexandria database"}, "values": {"bulk_modulus_GPa": 66.8, "shear_modulus_GPa": 22.3, "young_modulus_GPa": 60.2, "poisson_ratio": 0.35, "elastically_stable": true, "elastic_constants_GPa": {"C11": 87.5, "C12": 56.5, "C44": 28.4}, "density_g_per_cm3": 4.48, "hydrostatic_bulk_modulus_GPa": 66.8, "bulk_modulus_bounds_GPa": [66.8, 66.8], "shear_modulus_bounds_GPa": [21.4, 23.2], "universal_anisotropy_index": 0.44, "bulk_over_shear_modulus": 3.0, "young_moduli_along_x_y_z_GPa": [43.2, 43.2, 43.2], "linear_compressibilities_along_x_y_z_per_TPa": [4.99, 4.99, 4.99], "longitudinal_sound_speed_km_per_s": 4.64, "transverse_sound_speed_km_per_s": 2.23, "mean_sound_speed_km_per_s": 2.51, "debye_temperature_K": 258, "minimum_lattice_thermal_conductivity_W_per_m_K": 0.6}, "ground_state": {"method": "r²SCAN", "program": "dft", "energy_above_hull_meV_per_atom": 49, "magnetic_order": "none"}, "run_times": {"this_property": ["r²SCAN relaxation in a fixed cell for the elastic constants, 2 runs (14 atoms, 4×4×4 k-mesh, 4 steps): 16 to 20 s each on 16 vCPUs (AMD EPYC).", "r²SCAN relaxation in a fixed cell for the elastic constants (14 atoms, 4×4×4 k-mesh, 2 steps): 20 s on 4 vCPUs (AMD EPYC).", "Together these used 11 vCPU-minutes."]}}